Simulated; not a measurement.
{"series": "Ge on Zn's site in different crystals", "what_changes": "the host, in order of its band gap", "about": "These values are gathered from the members' own records, and the series may have further members that aren't given here. A pair of members is compared in the methods that have both. The methods disagree on it if two put it in opposite orders, each by more than any stated margin, and it's otherwise too close to tell if one is within that margin. Signs are counted likewise. A percentage is null where the mean size is within the margin. Agreement between methods doesn't show that they're right.", "quantities": [{"quantity": "the donor level, at which it stops being positive, in eV below the conduction-band bottom", "methods_and_checks": ["Each member is one guest atom in a supercell at one k-point, corrected for the cell's size, and usually by a larger cell in r²SCAN, which in narrow gaps has four. With VASP its structures were searched for in PBEsol and relaxed in r²SCAN, with rVV10 where that is named. The hybrids HSE06 and DD-RSH-CAM, in our DFT code, start mainly from those and from each other's, and r²SCAN's levels are set against HSE06's band edges, so the three aren't independent. Spin–orbit coupling is left out. Where an element has several sites, members may be on different ones. A value that isn't settled is left out, and the members' own records have further doubts. On 104 measured levels r²SCAN was 14% of the gap off on average, which passed our mark. It missed on 3d metals on a site and in Ge. On 105 measured levels HSE06 was 13% of the gap off on average, which passed our mark. It missed on 3d metals on a site, on interstitials and in Ge. On 98 measured levels DD-RSH-CAM was 16% of the gap off on average, which passed our mark. It missed on 3d metals on a site, on interstitials, in Ge, on single acceptors, on interstitial hydrogen and on 3d metals. The tests of the method as it's run here weren't blind: the calculation, and our rules for which values count, were refined after results on those cases had been seen, though nothing was fitted to them. In earlier blind tests against measurement, all three passed our mark on hydrogen and missed it on single donors, and r²SCAN passed it on 3d metals and missed it on single acceptors. A level in the gap is never negative, so the tally of signs says nothing here."], "members": [{"member": "ZnO (P6_3mc)", "note": "A hydrogen-like model gives it in each method.", "r²SCAN": 0.03, "HSE06": 0.03, "DD-RSH-CAM": 0.03}, {"member": "ZnInGaO4 (R3m)", "note": "A hydrogen-like model gives it in each method.", "r²SCAN": 0.03, "HSE06": 0.03, "DD-RSH-CAM": 0.03}, {"member": "ZnTe (F-43m)", "r²SCAN+rVV10": 1.46, "HSE06": 1.46, "DD-RSH-CAM": 1.73}, {"member": "ZnSe (F-43m)", "r²SCAN": 1.15, "HSE06": 1.11, "DD-RSH-CAM": 1.37}, {"member": "MgZn7Se8 (F-43m)", "r²SCAN": 1.21, "HSE06": 1.16, "DD-RSH-CAM": 1.42}, {"member": "Zn2SnO4 (P4_122)", "note": "A hydrogen-like model gives it in each method.", "r²SCAN": 0.03, "HSE06": 0.03, "DD-RSH-CAM": 0.03}, {"member": "MgZn3Se4 (P-43m)", "r²SCAN": 1.29, "HSE06": 1.25, "DD-RSH-CAM": 1.52}, {"member": "Zn4SeS3 (P-43m)", "note": "It is (+2/0) in HSE06 and DD-RSH-CAM.", "r²SCAN": 1.61, "HSE06": 1.57, "DD-RSH-CAM": 1.75}, {"member": "MgZnSe2 (P-4m2)", "r²SCAN+rVV10": 1.52, "HSE06": 1.46, "DD-RSH-CAM": 1.76}, {"member": "MgZnO2 (Pmc2_1)", "note": "It is (+2/0) in DD-RSH-CAM. It isn't settled in r²SCAN and HSE06.", "DD-RSH-CAM": 0.76}, {"member": "ZnS (F-43m)", "r²SCAN": 1.7, "HSE06": 1.66, "DD-RSH-CAM": 1.85}], "agreement": {"margin": 0.05, "all methods": {"on_each_member's_sign": {"agree": 7, "disagree": 0, "too_close_to_tell": 3}, "on_each_pair's_order": {"agree": 38, "disagree": 0, "too_close_to_tell": 7}}, "HSE06 against DD-RSH-CAM": {"on_each_member's_sign": {"agree": 7, "disagree": 0, "too_close_to_tell": 3}, "on_each_pair's_order": {"agree": 38, "disagree": 0, "too_close_to_tell": 7}, "mean_difference": -0.173, "mean_absolute_difference_as_percent_of_the_mean_size": 15.1, "mean_absolute_difference_in_changes_between_members_as_percent_of_their_mean_size": 16.3}, "r²SCAN against DD-RSH-CAM": {"on_each_member's_sign": {"agree": 5, "disagree": 0, "too_close_to_tell": 3}, "on_each_pair's_order": {"agree": 24, "disagree": 0, "too_close_to_tell": 4}, "mean_difference": -0.119, "mean_absolute_difference_as_percent_of_the_mean_size": 11.9, "mean_absolute_difference_in_changes_between_members_as_percent_of_their_mean_size": 13.0}, "r²SCAN+rVV10 against DD-RSH-CAM": {"on_each_member's_sign": {"agree": 2, "disagree": 0}, "on_each_pair's_order": {"agree": 0, "disagree": 0, "too_close_to_tell": 1}, "mean_difference": -0.255, "mean_absolute_difference_as_percent_of_the_mean_size": 14.6, "mean_absolute_difference_in_changes_between_members_as_percent_of_their_mean_size": null}}}, {"quantity": "the acceptor level, at which it turns negative, in eV above the valence-band top", "methods_and_checks": ["Each member is one guest atom in a supercell at one k-point, corrected for the cell's size, and usually by a larger cell in r²SCAN, which in narrow gaps has four. With VASP its structures were searched for in PBEsol and relaxed in r²SCAN, with rVV10 where that is named. The hybrids HSE06 and DD-RSH-CAM, in our DFT code, start mainly from those and from each other's, and r²SCAN's levels are set against HSE06's band edges, so the three aren't independent. Spin–orbit coupling is left out. Where an element has several sites, members may be on different ones. A value that isn't settled is left out, and the members' own records have further doubts. On 104 measured levels r²SCAN was 14% of the gap off on average, which passed our mark. It missed on 3d metals on a site and in Ge. On 105 measured levels HSE06 was 13% of the gap off on average, which passed our mark. It missed on 3d metals on a site, on interstitials and in Ge. On 98 measured levels DD-RSH-CAM was 16% of the gap off on average, which passed our mark. It missed on 3d metals on a site, on interstitials, in Ge, on single acceptors, on interstitial hydrogen and on 3d metals. The tests of the method as it's run here weren't blind: the calculation, and our rules for which values count, were refined after results on those cases had been seen, though nothing was fitted to them. In earlier blind tests against measurement, all three passed our mark on hydrogen and missed it on single donors, and r²SCAN passed it on 3d metals and missed it on single acceptors. A level in the gap is never negative, so the tally of signs says nothing here."], "members": [{"member": "ZnO (P6_3mc)", "note": "None is counted, though there may be one, in each method."}, {"member": "ZnInGaO4 (R3m)", "note": "None is counted, though there may be one, in each method."}, {"member": "ZnTe (F-43m)", "note": "It is (0/−2) in each method.", "r²SCAN+rVV10": 2.25, "HSE06": 2.32, "DD-RSH-CAM": 2.54}, {"member": "ZnSe (F-43m)", "note": "None is counted, though there may be one, in each method."}, {"member": "MgZn7Se8 (F-43m)", "note": "None is counted, though there may be one, in each method."}, {"member": "Zn2SnO4 (P4_122)", "note": "None is counted, though there may be one, in each method."}, {"member": "MgZn3Se4 (P-43m)", "note": "None was found in each method."}, {"member": "Zn4SeS3 (P-43m)", "note": "None was found in r²SCAN. None is counted, though there may be one, in HSE06.", "DD-RSH-CAM": 3.7}, {"member": "MgZnSe2 (P-4m2)", "note": "None was found in each method."}, {"member": "MgZnO2 (Pmc2_1)", "note": "None is counted, though there may be one, in DD-RSH-CAM. It isn't settled in r²SCAN and HSE06."}, {"member": "ZnS (F-43m)", "note": "None was found in r²SCAN and HSE06.", "DD-RSH-CAM": 4.03}]}, {"quantity": "formation energy from the elements at 0 K, with the Fermi level in mid-gap, in eV", "methods_and_checks": ["The guest comes from its element at 0 K, and any atom that it replaces returns to its own, so no compound limits their chemical potentials. The Fermi level is in the middle of HSE06's gap, and each method has its own lowest charge there. The elements have r²SCAN's structures and magnetic orders in each method, but for weak moments and moves worth under 0.05 eV, and any change that r²SCAN found in a larger supercell is added in each. Unless it's noted otherwise, the r²SCAN and rev-vdW-DF2 values are VASP's, shifted by our DFT code's difference from it on single points in r²SCAN. The HSE06 value comes from the same code and supercells as its levels, with no dispersion forces. The rev-vdW-DF2 value comes from single points in VASP on r²SCAN's structures and spins, at each charge within 0.5 eV of the lowest in r²SCAN. HSE06's and rev-vdW-DF2's formation energies haven't been checked against measurements."], "members": [{"member": "ZnO (P6_3mc)", "r²SCAN": -1.12, "HSE06": -1.26, "rev-vdW-DF2": -1.12}, {"member": "ZnInGaO4 (R3m)", "r²SCAN": -1.94, "HSE06": -2.09, "rev-vdW-DF2": -1.92}, {"member": "ZnTe (F-43m)", "r²SCAN+rVV10": 2.13, "HSE06": 2.29, "rev-vdW-DF2": 1.74}, {"member": "ZnSe (F-43m)", "note": "The charge in mid-gap is +1 in r²SCAN, +1 in HSE06, 0 in rev-vdW-DF2.", "r²SCAN": 2.4, "HSE06": 2.48, "rev-vdW-DF2": 1.95}, {"member": "MgZn7Se8 (F-43m)", "note": "The charge in mid-gap is +1 in r²SCAN, +1 in HSE06, 0 in rev-vdW-DF2.", "r²SCAN": 2.31, "HSE06": 2.4, "rev-vdW-DF2": 1.88}, {"member": "Zn2SnO4 (P4_122)", "r²SCAN": -1.42, "HSE06": -1.5, "rev-vdW-DF2": -1.55}, {"member": "MgZn3Se4 (P-43m)", "note": "The charge in mid-gap is +1 in r²SCAN, +1 in HSE06, 0 in rev-vdW-DF2.", "r²SCAN": 2.29, "HSE06": 2.37, "rev-vdW-DF2": 1.84}, {"member": "Zn4SeS3 (P-43m)", "r²SCAN": 2.6, "HSE06": 2.69, "rev-vdW-DF2": 2.07}, {"member": "MgZnSe2 (P-4m2)", "note": "The charge in mid-gap is 0 in r²SCAN+rVV10, +1 in HSE06, 0 in rev-vdW-DF2.", "r²SCAN+rVV10": 2.22, "HSE06": 2.36, "rev-vdW-DF2": 1.79}, {"member": "ZnS (F-43m)", "note": "The charge in mid-gap is 0 in r²SCAN, +1 in HSE06, 0 in rev-vdW-DF2.", "r²SCAN": 2.84, "HSE06": 2.9, "rev-vdW-DF2": 2.28}], "agreement": {"margin": 0.1, "all methods": {"on_each_member's_sign": {"agree": 10, "disagree": 0}, "on_each_pair's_order": {"agree": 39, "disagree": 0, "too_close_to_tell": 6}}, "rev-vdW-DF2 against HSE06": {"on_each_member's_sign": {"agree": 10, "disagree": 0}, "on_each_pair's_order": {"agree": 39, "disagree": 0, "too_close_to_tell": 6}, "mean_difference": -0.368, "mean_absolute_difference_as_percent_of_the_mean_size": 19.2, "mean_absolute_difference_in_changes_between_members_as_percent_of_their_mean_size": 16.2}, "r²SCAN against HSE06": {"on_each_member's_sign": {"agree": 8, "disagree": 0}, "on_each_pair's_order": {"agree": 26, "disagree": 0, "too_close_to_tell": 2}, "mean_difference": -0.00375, "mean_absolute_difference_as_percent_of_the_mean_size": 4.4, "mean_absolute_difference_in_changes_between_members_as_percent_of_their_mean_size": 5.0}, "r²SCAN+rVV10 against HSE06": {"on_each_member's_sign": {"agree": 2, "disagree": 0}, "on_each_pair's_order": {"agree": 0, "disagree": 0, "too_close_to_tell": 1}, "mean_difference": -0.15, "mean_absolute_difference_as_percent_of_the_mean_size": 6.5, "mean_absolute_difference_in_changes_between_members_as_percent_of_their_mean_size": null}}}]}